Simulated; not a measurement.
{"formula": "GaPTeSe3", "space_group": "P1", "property": "refractive index and optical absorption", "method": {"name": "r²SCAN+rVV10 by independent particles, moved to HSE06's gap, without excitons, local fields, phonons or spin–orbit coupling", "program": "dft", "known_error": "In our tests on 54 crystals with direct gaps over 1.2 eV, it missed the refractive index measured below the gap by 3% on average, while Abbe numbers were about a quarter too high, and absorption near the edge was often only half the measured."}, "notes": ["Local fields, which are strong in a molecule or a molecular ion, would lower the index most along its bonds, and can halve the birefringence. If p, d or f levels of Te form a band edge, spin–orbit coupling mixes them, which can brighten a weak or forbidden transition, though not one that parity forbids, and can shrink the spread between polarisations.", "The onsets share the error of HSE06's gap. In our tests on 150 semiconductors to which it gave 1 to 4 eV, HSE06 missed the measured gap by 0.3 eV on average, and was up to about 1 eV too narrow in ionic ones.", "Coordinates of k are in the reciprocal axes of the conventional cell.", "The remaining notes are on the crystal's structure and ground state.", "Without spin–orbit coupling, a narrow gap in r²SCAN+rVV10 of a compound of Sb, Te, Hg or Tl can be too wide as well as too narrow."], "caution": "Some of these results are doubtful; see the notes after them.", "values": {"refractive_index_at_long_wavelengths": 2.77, "electronic_permittivity": 7.65, "refractive_index_at_589_nm": 3.12, "refractive_index_at_589_nm_by_polarisation": {"at 45° from c": 3.02, "at 27° from b": 3.12, "at 46° from a": 3.21}, "birefringence_at_long_wavelengths": 0.132, "birefringence_at_589_nm": 0.188, "abbe_number": null, "onset_of_direct_absorption_at_1_per_μm_eV": 2.36, "onset_above_band_gap_eV": 0.77, "onset_of_direct_absorption_at_10_per_μm_eV": 2.75, "direct_absorption_at_589_nm_per_μm": 0.043, "efficiency_of_an_ideal_solar_cell_0.5_μm_thick_by_direct_absorption_percent": 10.6}, "structure": {"cell": {"a": 5.804, "b": 5.954, "c": 6.246, "alpha": 116.29, "beta": 117.35, "gamma": 90.65}, "sites": [["Ga", "1a", 0, 0, 0], ["P", "1a", 0.262, 0.7711, 0.5082], ["Te", "1a", 0.8555, 0.41, 0.2354], ["Se", "1a", 0.1556, 0.1139, 0.75], ["Se", "1a", 0.3775, 0.8747, 0.2634], ["Se", "1a", 0.5966, 0.6492, 0.7539]], "relaxed_in": "r²SCAN+rVV10", "starting_structure": "a calculated one from the Open Quantum Materials Database"}, "ground_state": {"method": "r²SCAN+rVV10", "program": "dft", "energy_above_hull_meV_per_atom": 59, "magnetic_order": "none"}, "notes_on_the_results": {"notes": ["Every transition is moved up by 0.55 eV, which makes the least direct gap 2.09 eV, as in HSE06. The band gap in HSE06 is 1.59 eV, and without phonons nothing is absorbed between the two.", "The transition across r²SCAN+rVV10's least direct gap, at the zone-boundary point k = (0, 0, 0.5), is weak: its Kane energy 2|p|²/m is 0.03 eV, as a mean over polarisations. The first transition at that point whose mean Kane energy is 1 eV or more lies 1.83 eV higher.", "Some polarisation reaches 1 per μm at 2.25 eV, and at 2.43 eV all of them do, a spread of 0.17 eV. The first polarisation lies at 52° from c and the last at 27° from a, 75° apart.", "Up to 9 eV, the mean ε₂, smoothed by 0.1 eV, has a peak of 12 at 4.6 eV.", "Light of 589 nm lies above the direct gap, so the index there is the real part of a complex one, which we haven't tested and which can change fast with the wavelength. The mean index rises by 0.4244 from 656 to 486 nm, for an Abbe number of 5.0, which doesn't count, since the crystal absorbs at or near those wavelengths.", "Sunlight (AM1.5G) offers 25.7 mA/cm² above the band gap of 1.59 eV, of which a film 500 nm thick on a mirror, with no reflection at its front, absorbs 9.1 by direct transitions. With only the radiative loss of a perfect absorber with that gap, a film's efficiency would be 10.6%. With so indirect a gap a real film also absorbs with a phonon's help, as silicon does, and could be far more efficient."]}, "run_times": {"this_property": ["HSE06 single point with band energies (6 atoms, 5×5×5 k-mesh, bands at 8 k-points): 30 s on 16 vCPUs (AMD EPYC).", "r²SCAN+rVV10 single point with independent-particle optics (6 atoms, 5×5×5 k-mesh, 72 bands, k·p interpolation between the k-points): 60 s on 4 vCPUs (AMD EPYC).", "r²SCAN+rVV10 single point with independent-particle optics (6 atoms, 5×5×5 k-mesh, 1 k-point for the optics, 12 empty bands): 49 s on 4 vCPUs (AMD EPYC).", "Together these used 15 vCPU-minutes."]}}